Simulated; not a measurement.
{"formula": "Al2SiO5", "space_group": "Pnma", "property": "Seebeck coefficient against doping and temperature", "of": {"carriers": "electrons"}, "method": {"name": "Boltzmann equation at a constant relaxation time, on r²SCAN's bands with spin–orbit coupling", "program": "The DFT code and BoltzTraP2 26.3.1"}, "notes": ["BoltzTraP2 interpolated the bands from 180 k-points that symmetry leaves distinct, and misses further points near the edges by about 2 meV.", "Each mass is that of one parabolic band with as many electrons and the same conductivity or Seebeck coefficient.", "The values without an axis are for grains of all orientations side by side.", "While one sign of carrier conducts, the coefficient depends on how the relaxation time changes with energy, and not on its length. The second set of values has scattering in proportion to the density of states, which in doped crystals missed measurements by more, nearly always falling short, and sometimes had the wrong sign.", "The highest power factor is sought among the dopings of 10¹⁷ to 10²¹ per cm³ that give the coefficient the carriers' own sign, and leave the Fermi level within 0.5 eV of the gap.", "Doping only moves the Fermi level in the static crystal's bands, which is crude at 10²¹ per cm³. Phonon drag and polarons are left out, and whether the crystal can be so doped or so heated isn't calculated.", "The remaining notes are on the crystal's structure and ground state.", "The gap in r²SCAN is typically 20 to 30% too narrow, by our tests."], "caution": "Some of these results are doubtful; see the notes after them.", "values": {"net_doping_per_cm3": [1e+18, 1e+19, 1e+20, 1e+21], "seebeck_coefficient_microvolt_per_K": {"300 K": [-385, -196, -60, null], "600 K": [-475, -280, -111, null], "900 K": [-528, -332, -151, null]}, "seebeck_coefficient_with_scattering_by_density_of_states_microvolt_per_K": {"300 K": [-336, -155, -38, null], "600 K": [-427, -234, -77, null], "900 K": [-479, -284, -110, null]}, "seebeck_coefficient_by_axis_microvolt_per_K": {"a": {"300 K": [-385, -196, -60, null], "600 K": [-475, -280, -111, null], "900 K": [-528, -332, -151, null]}, "b": {"300 K": [-385, -196, -60, null], "600 K": [-475, -280, -111, null], "900 K": [-528, -332, -151, null]}, "c": {"300 K": [-385, -196, -59, null], "600 K": [-474, -279, -111, null], "900 K": [-528, -332, -151, null]}}, "conductivity_over_relaxation_time_1e18_per_ohm_m_s": {"300 K": [0.065, 0.65, 6.2, null], "600 K": [0.063, 0.63, 6.1, null], "900 K": [0.062, 0.62, 6.0, null]}, "conductivity_over_relaxation_time_by_axis_1e18_per_ohm_m_s": {"a": {"300 K": [0.064, 0.63, 6.1, null], "600 K": [0.062, 0.62, 6.0, null], "900 K": [0.061, 0.61, 5.9, null]}, "b": {"300 K": [0.068, 0.68, 6.6, null], "600 K": [0.067, 0.67, 6.5, null], "900 K": [0.066, 0.65, 6.4, null]}, "c": {"300 K": [0.062, 0.62, 5.9, null], "600 K": [0.061, 0.6, 5.8, null], "900 K": [0.059, 0.59, 5.8, null]}}, "fermi_level_above_the_conduction_band_bottom_eV": {"300 K": [-0.05, 0.02, 0.17, null], "600 K": [-0.15, -0.03, 0.16, null], "900 K": [-0.28, -0.1, 0.14, null]}, "conductivity_mass_in_electron_masses": {"300 K": [0.43, 0.44, 0.46, null], "600 K": [0.44, 0.45, 0.46, null], "900 K": [0.45, 0.46, 0.47, null]}, "seebeck_mass_in_electron_masses": {"300 K": [0.43, 0.43, 0.44, null], "600 K": [0.43, 0.43, 0.44, null], "900 K": [0.44, 0.44, 0.44, null]}, "highest_power_factor_over_relaxation_time_1e10_W_per_m_K2_s": {"300 K": 2.7, "600 K": 7.6, "900 K": 14}, "doping_at_that_power_factor_per_cm3": {"300 K": 3e+19, "600 K": 7e+19, "900 K": 1e+20}, "seebeck_coefficient_at_that_power_factor_microvolt_per_K": {"300 K": -130, "600 K": -132, "900 K": -135}, "gap_of_these_bands_eV": 5.96}, "structure": {"cell": {"a": 7.68, "b": 5.767, "c": 7.499}, "sites": [["Al", "4a", 0, 0, 0], ["Al", "4c", 0.1549, 0.25, 0.3575], ["Si", "4c", 0.3403, 0.25, 0.8464], ["O", "4c", 0.0017, 0.25, 0.5231], ["O", "4c", 0.0665, 0.25, 0.1431], ["O", "4c", 0.4091, 0.25, 0.6399], ["O", "8d", 0.2227, 0.0143, 0.8742]], "relaxed_in": "r²SCAN", "starting_structure": "a measured one from the Crystallography Open Database"}, "ground_state": {"method": "r²SCAN", "program": "dft", "energy_above_hull_meV_per_atom": 0, "magnetic_order": "none"}, "notes_on_the_results": {"notes": ["The bands have a gap of 5.96 eV, against a gap of 5.96 eV without spin–orbit coupling.", "Within 0.3 eV of their bottom, the conduction bands have minima at Γ (one valley).", "A null Seebeck coefficient at one doping is where the Fermi level would lie over 0.5 eV beyond the gap, which wasn't calculated."], "on_the_method": {"known_error": "In our only tests with gaps over 1 eV in r²SCAN, on three oxides and TiCoSb, whose gaps reach 2.2 eV, it fell short of all 14 measured coefficients, typically by a third."}}, "run_times": {"this_property": ["r²SCAN+SOC single point with band energies, 3 runs (32 atoms, 36 k-points): from 27 s (bands at 30 k-points) to 54 s (bands at 123 k-points) on 16 vCPUs (AMD EPYC), summing to 2.0 min.", "BoltzTraP2, band interpolation and Boltzmann transport (32 atoms, 14 bands, 180 irreducible k-points): 8 s on 4 vCPUs (Intel Xeon).", "BoltzTraP2, band interpolation and search for valleys (32 atoms, 14 bands, 180 irreducible k-points): 3 s on 4 vCPUs (Intel Xeon).", "Together these used 34 vCPU-minutes."]}}